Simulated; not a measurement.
{"material": "amorphous Hf₄₈Sc₂₃Al₁₉La₁₀ oxide", "nominal_atomic_percent": {"Al": 6.93, "Hf": 17.52, "La": 3.65, "O": 63.5, "Sc": 8.39}, "how_its_cells_were_made": "The learned potential PET-MAD-S 1.6 cooled 6 melts of about 100 atoms (starting temperature 3700 to 4500 K) at 81 to 99 K/ps, with its pressure corrected to DFT's, to 45% of their starting temperature, and then to 300 K in a few ps. VASP, in r²SCAN+rVV10 without spin, then relaxed each glass's atoms and volume at 0 K. Springs kept the hot anions from pairing. So fast a quench leaves more disorder than a real glass has, and the composition may really crystallise or unmix.", "cell": "Number 2 of 6. One cell's values scatter about the glass's.", "atoms_in_the_cell": {"Al": 7, "Hf": 18, "La": 3, "O": 63, "Sc": 8}, "structure": {"method": "A learned potential's quench, last relaxed in r²SCAN+rVV10 by our DFT code.", "cubic_cell_side_angstrom": 10.85, "positions_angstrom": {"Al": [[10.72, 7.63, 5.78], [6.05, 3.71, 2.34], [1.13, 2.96, 10.22], [3.91, 9.89, 3.06], [2.59, 7.35, 0.89], [10.18, 1.68, 7.89], [1.88, 10.36, 8.3]], "Hf": [[5.48, 6.0, 7.84], [9.99, 9.3, 8.93], [9.7, 10.84, 1.08], [8.55, 6.17, 8.4], [6.97, 0.58, 6.99], [5.21, 1.94, 4.43], [7.34, 5.7, 0.77], [3.46, 4.45, 5.42], [9.62, 3.19, 1.48], [0.58, 4.4, 7.14], [8.51, 5.79, 3.75], [7.24, 8.73, 10.74], [2.02, 6.9, 8.49], [7.52, 9.32, 3.24], [2.03, 10.67, 0.7], [10.68, 2.59, 4.35], [8.0, 8.66, 6.25], [2.84, 8.01, 5.72]], "La": [[4.93, 6.92, 3.1], [1.12, 5.92, 3.17], [7.05, 2.88, 9.76]], "O": [[5.6, 9.52, 2.66], [10.15, 6.45, 4.61], [2.78, 3.43, 9.98], [7.08, 7.21, 7.37], [10.19, 2.62, 6.35], [3.68, 0.31, 1.78], [0.49, 5.69, 8.95], [2.42, 9.78, 6.64], [7.58, 10.44, 1.46], [5.64, 1.79, 8.05], [8.43, 10.08, 7.61], [5.7, 10.07, 7.54], [4.07, 8.66, 4.41], [3.85, 2.5, 5.94], [0.16, 0.15, 8.1], [4.63, 3.76, 3.71], [0.38, 2.92, 8.6], [3.06, 8.69, 1.86], [1.33, 3.98, 5.22], [6.82, 2.11, 5.59], [0.91, 0.93, 4.81], [5.17, 5.19, 6.1], [3.14, 6.77, 10.15], [8.4, 1.91, 7.95], [3.28, 5.93, 1.72], [9.26, 1.79, 0.12], [5.61, 9.7, 10.51], [1.21, 1.5, 0.26], [9.63, 7.7, 7.33], [0.25, 3.81, 2.87], [7.23, 7.62, 1.62], [9.54, 5.05, 7.03], [1.21, 6.66, 6.55], [8.61, 10.07, 10.17], [5.55, 4.61, 0.84], [2.91, 10.16, 9.75], [9.44, 9.46, 2.7], [0.75, 10.57, 2.21], [1.13, 8.62, 8.58], [3.78, 7.21, 7.42], [7.5, 7.55, 4.4], [8.78, 3.96, 4.5], [2.67, 4.53, 7.39], [4.9, 4.53, 9.06], [7.65, 3.61, 1.38], [2.83, 1.1, 7.94], [9.25, 5.66, 1.88], [6.68, 5.3, 2.97], [1.18, 8.31, 4.57], [6.02, 1.93, 2.61], [7.2, 4.64, 7.87], [0.2, 4.1, 0.31], [6.64, 6.79, 9.96], [9.74, 9.09, 5.34], [5.36, 1.51, 10.52], [3.1, 6.22, 4.51], [8.62, 5.0, 10.16], [0.17, 9.86, 10.67], [9.21, 7.55, 9.91], [3.96, 0.37, 4.38], [7.23, 10.23, 5.1], [9.71, 1.61, 2.8], [0.89, 7.02, 1.05]], "Sc": [[2.64, 0.79, 5.86], [10.45, 6.0, 10.81], [8.2, 3.53, 6.44], [4.74, 0.06, 9.1], [3.82, 4.89, 10.77], [3.81, 2.91, 8.22], [5.65, 0.36, 1.23], [0.12, 9.97, 3.95]]}}, "density": {"method": "The volume that VASP's r²SCAN+rVV10 gave after the learned potential's quench.", "known_error": "It was 4% from the measured density (root mean square) in 45 oxide glasses and dense films.", "g_per_cm3": 6.74}, "thermal_conductivity": {"method": "Calculated by the harmonic theory of Allen and Feldman, in r²SCAN+rVV10 without spin, by our plane-wave PAW DFT code. That relaxed the cell's atoms again at its volume, to 0.003 eV/Å, and found its force constants by perturbation theory, at 500 eV and Γ. They were interpolated to 4×4×4 wavevectors, with the long-ranged forces of the Born charges. A mode's diffusivity sums its couplings to the others by the heat flux, and we gave that sum's delta function a Gaussian's standard deviation of 1.2 meV, which is four spacings of the lower half of the modes. The modes have Bose–Einstein statistics, and the structure is frozen at every temperature. Anharmonicity, the long free paths of sound waves, any electrons' heat and a film's interfaces are left out.", "known_error": "It usually reads low, and it failed its check on films. For about 55 bulk oxide glasses at room temperature, it gave a median 0.8 of the measured value, and 0.65 to 1.1 for eight in ten. About a quarter of those were measured as diffusivities, which we multiplied by our own heat capacities. For 19 oxide and nitride films the median was 0.8 too, but that range was 0.5 to 1.6, and it predicted the changes between one laboratory's films no better than assuming none. In–Zn and In–Ga–Zn oxides read 0.45 to 0.75, and no oxide of Hf or Zr could be checked. Other temperatures are nearly unchecked, and the cold values can be much lower still, as Si₃N₄'s was at 100 K.", "at_300_k_w_per_m_k": 0.809, "along_x_y_and_z_at_300_k_w_per_m_k": [0.8, 0.771, 0.855], "by_temperature_w_per_m_k": {"100 K": 0.371, "150 K": 0.529, "200 K": 0.653, "250 K": 0.743, "300 K": 0.809, "400 K": 0.891, "500 K": 0.937, "600 K": 0.965}}, "dielectric_response": {"method": "Perturbation theory in r²SCAN+rVV10 by our DFT code, on a shifted 2×2×2 mesh, with the ions' part from the harmonic modes at Γ. One soft mode can dominate that part in a cell.", "known_error": "These weren't themselves checked against measurements. In 356 oxide cells both constants were a median 2% above those of a method in VASP, whose static constant erred by about 25% against measured oxides. That one was 1.6 to 1.8 times too high for five of nine films with much La or Zr, and only 0.4 to 0.6 of the four highest measured constants, those of Nb₂O₅, SrTa₂O₆, LaLuO₃ and a bismuth borate.", "electronic_dielectric_constant": 3.92, "static_dielectric_constant": 17.0, "mean_born_charges_e": {"Al": 2.98, "Hf": 4.7, "La": 4.18, "O": -2.35, "Sc": 3.74}}, "run_times": ["r²SCAN+rVV10 relaxation, perturbation theory with a field and Allen–Feldman sums in our DFT code (99 atoms): 759 s on 16 vCPUs (AMD EPYC)."]}